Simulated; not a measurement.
{"formula": "TaNbS4", "space_group": "Pm", "property": "relaxed structure and formation energy", "method": {"name": "r²SCAN+rVV10", "program": "dft", "known_error": "On layered crystals in our tests, it missed measured formation enthalpies by 0.08 eV per atom and volumes by 1.9% on average. Its competing phases and elements may have used any of our builds. Put on one zero, their energies agreed within 0.13 meV per atom in nine of ten, but about one magnetic run in fifty ended in another state."}, "notes": ["A learned potential took the relaxation's first steps, and DFT finished it. No distortion of lower symmetry was looked for, except any that an order of spins or orbitals brings, so the crystal may be unstable against one.", "The values with spin–orbit coupling rest on a further run, with no atom moved and the spins started along c. All the others leave it out.", "The hull is built from a list of measured and predicted phases of these elements, in the same method. Most of those were relaxed by a learned potential and then loosely by DFT, which in a few left the potential's cell as it was.", "In our tests the cohesive energies of 22 transition metals missed by 0.4 eV per atom on average, and a compound carries its elements' errors in proportion.", "A label such as S1 counts that element's sites, in the structure's order.", "The formation energy is relative to bcc Ta, bcc Nb and orthorhombic S₈.", "Its gap is called direct or indirect in the zone of the magnetic cell, which is twice as large as the crystal's primitive cell and folds its bands.", "Its two gaps alone don't show whether spin–orbit coupling has inverted the bands.", "r²SCAN+rVV10 can choose the wrong magnetic order, or give one to a crystal that really has none."], "caution": "Some of these results are doubtful; see the notes after them.", "values": {"formation_energy_eV_per_atom": -1.222, "energy_above_hull_meV_per_atom": 0, "cohesive_energy_eV_per_atom": 5.79, "band_gap_eV": 0.12, "gap_is_direct": false, "least_direct_gap_eV": 0.27, "density_g_per_cm3": 5.64, "volume_Å3_per_atom": 19.72, "magnetic_order": "antiferromagnetic", "kind_of_order_is_decided_in_this_method": true, "net_moment_μB_per_formula_unit": 0.0, "formation_energy_with_spin_orbit_eV_per_atom": -1.22, "band_gap_with_spin_orbit_eV": 0.08, "dimensions_of_bonding": 2, "is_polar": true, "nearest_neighbours_Å": {"Ta–S": 2.46, "Nb–S": 2.48}, "neighbours": {"Ta": "6 S (2 at 2.46, 2 at 2.47 and 2 at 2.48 Å), 4 Nb (2 at 3.32 and 2 at 3.35 Å) and 2 Ta at 3.33 Å [TaS₆ trigonal prism]", "Nb": "6 S (2 at 2.48 and 4 at 2.49 Å), 4 Ta (2 at 3.32 and 2 at 3.35 Å) and 2 Nb at 3.33 Å [NbS₆ trigonal prism]", "S1": "1 Ta at 2.46 Å and 2 Nb at 2.49 Å", "S2": "1 Ta at 2.46 Å and 2 Nb at 2.49 Å", "S3": "2 Ta at 2.47 Å and 1 Nb at 2.48 Å", "S4": "2 Ta at 2.48 Å and 1 Nb at 2.48 Å"}, "lowest_mixture_of_other_formulas": [{"formula": "NbS2", "space_group": "P6_3/mmc", "share_of_atoms": 0.5, "formation_energy_eV_per_atom": -1.225, "structure_is_from": "the Materials Project"}, {"formula": "TaS2", "space_group": "P6_3/mmc", "share_of_atoms": 0.5, "formation_energy_eV_per_atom": -1.209, "structure_is_from": "the Materials Project"}], "energy_above_that_mixture_meV_per_atom": -5}, "structure": {"cell": {"a": 5.775, "b": 3.332, "c": 6.443, "beta": 107.42}, "sites": [["Ta", "1a", 0, 0, 0], ["Nb", "1b", 0.4964, 0.5, 0.0002], ["S", "1a", 0.2427, 0, 0.7455], ["S", "1a", 0.4131, 0, 0.2556], ["S", "1b", 0.7475, 0.5, 0.7483], ["S", "1b", 0.9161, 0.5, 0.2525]], "relaxed_in": "r²SCAN+rVV10", "before_relaxation": {"source": "a calculated one from the Open Quantum Materials Database", "space_group": "Amm2", "cell": {"a": 3.335, "b": 13.305, "c": 5.793}, "sites": [["Ta", "2a", 0, 0, 0], ["Nb", "2b", 0.5, 0, 0.4877], ["S", "4d", 0, 0.1191, 0.3248], ["S", "4e", 0.5, 0.1163, 0.8283]]}}, "notes_on_the_results": {"notes": ["The crystal's relaxation began in space group Amm2 with 6 atoms in the primitive cell, and didn't keep that symmetry.", "Through its 6 S, Ta shares edges with 2 Ta and 4 Nb. Through its 6 S, Nb shares edges with 4 Ta and 2 Nb.", "The strongest bonds, judged by their lengths, form layers, and the shortest contact between those is S–S at 3.58 Å.", "Another structure of this formula, one from OQMD in space group Amm2, lies 5 meV per atom above the crystal, which counts as a tie, and has nearly the same volume.", "The relaxed crystal is itself among the listed phases, one from our own calculations.", "Calculated moments can open a gap as narrow as this crystal's in one that is really a metal, as r²SCAN's do in TaSe₂, though a real gap may also be wider."]}, "run_times": {"relaxation_and_ground_state": ["The learned potential PET-MAD, first guess at the structure, which DFT may not use (6 atoms): 8 s on 4 vCPUs (AMD EPYC).", "r²SCAN+rVV10 single point, 8 runs (6 atoms): from 10 s (280 k-points, light settings) to 24 s (384 k-points, spin-polarised, light settings) on 4 vCPUs (AMD EPYC), summing to 2.4 min.", "r²SCAN+rVV10 single point, 9 runs (spin-polarised, light settings): from 8 s (12 atoms, 140 k-points) to 22 s (24 atoms, 96 k-points) on 16 vCPUs (AMD EPYC), summing to 2.0 min.", "r²SCAN+rVV10 relaxation, 8 runs (spin-polarised): from 14 s (12 atoms, 84 k-points, 4 steps) to 40 s (12 atoms, 378 k-points, 4 steps) on 16 vCPUs, summing to 3.5 min.", "r²SCAN+rVV10 single point with band energies, 4 runs (12 atoms, spin-polarised): from 9 s (48 k-points, bands at 14 k-points) to 48 s (384 k-points, bands at 169 k-points) on 16 vCPUs (AMD EPYC), summing to 1.7 min.", "r²SCAN+rVV10+SOC single point with band energies, 2 runs (12 atoms, 48 k-points): 37 s (with a search for the band edges over many further k-points) and 39 s (bands at 14 k-points) on 16 vCPUs.", "Together these used 2.4 vCPU-hours."]}}